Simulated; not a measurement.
{"formula": "Li2BiSbTe4", "space_group": "P2/m", "property": "refractive index and optical absorption", "method": {"name": "r²SCAN with spin–orbit coupling, by independent particles, with the shift that would give HSE06's gap without the coupling, and without excitons, local fields or phonons", "program": "dft", "known_error": "In our tests it missed 15 measured gaps of compounds of Tl, Pb or Bi by 0.4 eV on average, mostly too low, and eight refractive indices were 4% too high."}, "notes": ["Each transition is smeared by 0.1 eV, which limits how well an onset is placed.", "The remaining notes are on the crystal's structure and ground state.", "The ground state's two gaps alone don't show whether spin–orbit coupling has inverted the bands.", "Without spin–orbit coupling, the gap in r²SCAN+rVV10 of a compound of Pb, Bi or Po can be far wider than the real one, as it is in PbTe and Bi₂Te₃.", "With spin–orbit coupling a gap in r²SCAN+rVV10 is usually too narrow, unless the bands are inverted, so it needn't be nearer the real one than the gap without."], "structure": {"cell": {"a": 7.477, "b": 4.336, "c": 7.506, "beta": 109.49}, "sites": [["Li", "1a", 0, 0, 0], ["Li", "1f", 0, 0.5, 0.5], ["Bi", "1e", 0.5, 0.5, 0], ["Sb", "1g", 0.5, 0, 0.5], ["Te", "2m", 0.2384, 0, 0.7412], ["Te", "2n", 0.2416, 0.5, 0.2525]], "relaxed_in": "r²SCAN+rVV10", "starting_structure": "a calculated one from the Alexandria database"}, "values": {"refractive_index_at_long_wavelengths": 4.4, "electronic_permittivity": 19.4, "refractive_index_at_589_nm": 5.48, "refractive_index_at_589_nm_by_polarisation": {"along b": 5.3, "at 9° from c": 5.42, "nearly perpendicular to the bc plane": 5.79}, "birefringence_at_long_wavelengths": 0.435, "birefringence_at_589_nm": 0.494, "abbe_number": null, "onset_of_direct_absorption_at_1_per_μm_eV": 0.75, "onset_above_band_gap_eV": 0.1, "onset_of_direct_absorption_at_10_per_μm_eV": 1.31, "direct_absorption_at_589_nm_per_μm": 41, "efficiency_of_an_ideal_solar_cell_0.5_μm_thick_by_direct_absorption_percent": 20.1}, "ground_state": {"method": "r²SCAN+rVV10", "program": "dft", "energy_above_hull_meV_per_atom": 16, "magnetic_order": "none"}, "notes_on_the_results": {"notes": ["Every transition is moved up by 0.17 eV, which without the coupling would make the least direct gap 1.32 eV, as in HSE06. The coupling narrows r²SCAN's least direct gap by 0.66 eV, to 0.49 eV, which the shift makes 0.66 eV. It narrows r²SCAN's band gap by 0.63 eV, and the same change turns the 1.28 eV in HSE06 into 0.65 eV.", "Some polarisation reaches 1 per μm at 0.72 eV, and at 1.06 eV all of them do, a spread of 0.34 eV. The first polarisation lies along c and the last perpendicular to the bc plane, 90° apart.", "Up to 8 eV, the mean ε₂, smoothed by 0.1 eV, has peaks of 31 at 2.5 eV and 4.2 at 5.9 eV.", "Light of 589 nm lies above the direct gap, so the index there is the real part of a complex one, which we haven't tested and which can change fast with the wavelength. The mean index doesn't rise from 656 nm to 486, where it is 5.39 and 4.61, so it has no Abbe number.", "Sunlight (AM1.5G) offers 61.1 mA/cm² above the band gap of 0.65 eV, of which a film 500 nm thick on a mirror, with no reflection at its front, absorbs 57.8. With only the radiative loss of a perfect absorber with that gap, a film's efficiency would be 20.1%.", "Without the coupling, by the same functional and shift, absorption would reach 1 per μm at 1.56 eV, which is 0.28 eV above its band gap of 1.28 eV; the spread between polarisations would be 0.16 eV; at 589 nm the absorption would be 27 per μm and the index 5.61; a film's efficiency would be 26.5%."]}, "run_times": {"this_property": ["r²SCAN single point, 2 runs (8 atoms): 6 s (48 k-points) and 9 s (168 k-points) on 4 vCPUs (AMD EPYC).", "r²SCAN single point with band energies, 4 runs (8 atoms, 48 k-points): from 9 s (bands at 54 k-points) to 22 s (bands at 87 k-points) on 4 vCPUs, summing to 61 s.", "HSE06 single point with band energies (8 atoms, 72 k-points, bands at 7 k-points): 30 s on 16 vCPUs (Intel Xeon).", "r²SCAN+SOC single point with band energies (8 atoms, 48 k-points, with a search for the band edges over many further k-points): 10 s on 16 vCPUs (Intel Xeon).", "r²SCAN+SOC ground state and band symmetries (8 atoms, 96 k-points): 59 s on 16 vCPUs (Intel Xeon).", "r²SCAN+SOC single point with independent-particle optics (8 atoms, 252 k-points, 2,016-point k-mesh for the optics, 184 bands): 4.2 min on 16 vCPUs (AMD EPYC).", "r²SCAN single point with independent-particle optics (8 atoms, 252 k-points, 2,016-point k-mesh for the optics, 92 bands): 55 s on 16 vCPUs (Intel Xeon).", "r²SCAN single point with independent-particle optics (8 atoms, 80 k-points, 92 bands, k·p interpolation between the k-points): 25 s on 4 vCPUs (AMD EPYC).", "Together these used 1.9 vCPU-hours."]}}